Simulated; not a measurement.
{"material": "amorphous As₂₂Te₇₈", "nominal_atomic_percent": {"As": 22.0, "Te": 78.0}, "how_its_cells_were_made": "A learned potential (a NEP) cooled 6 melts of about 100 atoms (starting temperature 1200 K) at 0.7 K/ps, under 0.3 GPa, and another, PET-MAD, annealed them. VASP, in r²SCAN+rVV10 without spin, then relaxed each glass's atoms and volume at 0 K. The melts were cooled under a load, which was chosen to bring six trial glasses near their measured densities. So fast a quench leaves more disorder than a real glass has, and the composition may really crystallise or unmix.", "cell": "Number 4 of 6. One cell's values scatter about the glass's.", "atoms_in_the_cell": {"As": 22, "Te": 78}, "structure": {"method": "A learned potential's quench, last relaxed in r²SCAN+rVV10 by our DFT code.", "cubic_cell_side_angstrom": 15.159, "positions_angstrom": {"As": [[13.41, 6.48, 1.59], [0.91, 13.32, 11.99], [6.59, 3.71, 1.23], [9.44, 11.82, 11.69], [11.95, 1.47, 2.29], [0.57, 4.16, 8.58], [7.85, 12.93, 13.25], [4.6, 7.18, 14.91], [11.76, 14.19, 2.7], [2.11, 3.48, 12.69], [14.86, 4.19, 12.57], [7.97, 5.52, 9.13], [2.15, 3.27, 0.05], [1.73, 9.76, 8.05], [3.9, 12.95, 9.12], [4.17, 13.13, 14.21], [2.42, 7.66, 9.3], [2.58, 13.94, 7.28], [0.58, 6.97, 2.36], [1.35, 10.91, 10.31], [3.39, 1.13, 7.3], [9.06, 3.39, 0.95]], "Te": [[14.71, 3.78, 0.05], [5.18, 8.36, 2.08], [7.15, 10.69, 1.23], [13.57, 12.56, 12.39], [3.82, 10.59, 4.9], [9.29, 12.41, 0.31], [6.92, 14.99, 0.73], [14.29, 1.75, 11.66], [9.05, 3.46, 7.01], [6.38, 7.37, 10.27], [12.82, 4.9, 3.59], [8.82, 10.67, 3.6], [13.63, 14.18, 4.57], [10.24, 6.89, 9.17], [6.03, 14.43, 8.48], [11.79, 5.34, 7.51], [9.48, 1.54, 8.95], [9.19, 1.37, 14.34], [12.92, 11.12, 6.41], [6.15, 2.34, 3.43], [5.1, 6.92, 7.18], [11.96, 1.63, 14.79], [13.99, 10.19, 10.28], [6.26, 2.74, 7.0], [12.43, 1.23, 5.83], [10.83, 14.69, 7.36], [0.89, 1.58, 6.5], [2.54, 8.15, 5.49], [1.11, 8.56, 0.32], [9.01, 6.7, 5.34], [12.02, 8.16, 3.12], [8.26, 3.84, 11.2], [5.8, 11.26, 13.26], [0.42, 12.06, 2.9], [13.35, 11.03, 1.15], [0.82, 0.41, 13.52], [9.88, 8.1, 1.35], [0.75, 14.5, 1.5], [10.93, 4.05, 11.81], [7.71, 8.17, 12.62], [11.0, 10.28, 14.51], [12.31, 7.84, 12.86], [10.21, 14.32, 11.34], [3.55, 5.21, 1.2], [3.9, 15.04, 12.23], [7.04, 6.22, 14.46], [0.43, 14.65, 8.61], [12.9, 13.66, 0.37], [7.55, 11.06, 10.05], [1.93, 11.74, 13.87], [1.73, 3.86, 4.64], [11.03, 5.66, 14.06], [0.09, 6.51, 9.8], [13.89, 8.85, 7.76], [8.54, 12.06, 7.68], [4.78, 13.45, 2.17], [3.6, 5.49, 11.99], [6.48, 0.01, 11.11], [14.51, 2.73, 3.3], [8.47, 13.39, 4.1], [5.4, 4.56, 5.12], [10.31, 10.24, 6.51], [9.49, 2.05, 3.13], [3.01, 0.33, 2.83], [5.85, 13.63, 4.84], [13.23, 3.39, 8.97], [8.29, 6.1, 2.76], [3.06, 10.26, 2.07], [2.74, 9.05, 11.54], [5.59, 1.92, 14.7], [15.01, 7.39, 13.23], [2.98, 1.9, 9.84], [15.16, 8.76, 4.19], [4.38, 10.6, 8.0], [4.79, 4.07, 9.73], [6.97, 8.47, 5.82], [12.46, 13.73, 9.86], [0.44, 5.59, 6.39]]}}, "density": {"method": "The volume that VASP's r²SCAN+rVV10 gave after the learned potential's quench.", "known_error": "It was about 4% under the measured density in 32 chalcogenide glasses and films.", "g_per_cm3": 5.53}, "thermal_conductivity": {"method": "Calculated by the harmonic theory of Allen and Feldman, in r²SCAN+rVV10 without spin, by our plane-wave PAW DFT code. That relaxed the cell's atoms again at its volume, to 0.003 eV/Å, and found its force constants by perturbation theory, at 300 eV and Γ. They were interpolated to 4×4×4 wavevectors, with the long-ranged forces of the Born charges. A mode's diffusivity sums its couplings to the others by the heat flux, and we gave that sum's delta function a Gaussian's standard deviation of 0.26 meV, which is four spacings of the lower half of the modes. The modes have Bose–Einstein statistics, and the structure is frozen at every temperature. Anharmonicity, the long free paths of sound waves, any electrons' heat and a film's interfaces are left out.", "known_error": "It usually reads low, and it failed its check on changes. For about 35 chalcogenide glasses and films at room temperature, it gave a median of about 0.75 of the measured value, and 0.6 to 1.15 for eight in ten. Most bulk selenides read about 0.7, as did Ge₂Sb₂Te₅, the best-measured film, while one laboratory's films and two Te-rich glasses mostly read high. It followed the changes among bulk Ge–Ga–Se glasses, but among like tellurides it did worse than assuming none. Other temperatures are unchecked, and many such glasses soften or crystallise below 600 K.", "cautions": ["Some of these results are doubtful; see the notes after them."], "at_300_k_w_per_m_k": 0.136, "along_x_y_and_z_at_300_k_w_per_m_k": [0.137, 0.13, 0.141], "by_temperature_w_per_m_k": {"100 K": 0.129, "150 K": 0.133, "200 K": 0.135, "250 K": 0.136, "300 K": 0.136, "400 K": 0.136, "500 K": 0.137, "600 K": 0.137}, "notes_on_the_results": {"cautions": ["In this cell, some interpolated modes away from Γ are imaginary, and are left out."]}}, "dielectric_response": {"method": "Perturbation theory in r²SCAN+rVV10 by our DFT code, on one shifted k-point, with the ions' part from the harmonic modes at Γ. One soft mode can dominate that part in a cell.", "known_error": "These weren't checked against measurements, and defect levels in a quenched cell's gap can inflate them. In 99 chalcogenide cells the electronic constant was a median 6% above that of a method in VASP, and the static one 9%. In this cell, the program warned that the k-points may be too few for this response.", "electronic_dielectric_constant": 19.9, "static_dielectric_constant": 40.7, "mean_born_charges_e": {"As": 0.93, "Te": -0.26}}, "run_times": ["r²SCAN+rVV10 relaxation, perturbation theory with a field and Allen–Feldman sums in our DFT code (100 atoms): 4,105 s on 16 vCPUs (AMD EPYC)."]}